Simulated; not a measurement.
{"formula": "CsAuSe2", "space_group": "P4/mbm", "property": "Mössbauer parameters", "of": {"nucleus": "197Au"}, "method": {"name": "r²SCAN+rVV10", "program": "dft", "known_error": "Those of linear gold(I) were 11 to 38% too small, and those of square-planar gold(III) up to 1.9 mm/s off, most of all where the measured one is near zero."}, "notes": ["Spin–orbit coupling is left out, which can move the gradients at and beside Au. In our tests it moved some heavy elements' by next to nothing, and Bi's in Bi₂Se₃ by over half."], "caution": "The crystal's structure or ground state is in some doubt; see the notes after the results.", "structure": {"cell": {"a": 8.215, "c": 3.744}, "sites": [["Cs", "2a", 0, 0, 0], ["Au", "2d", 0, 0.5, 0], ["Se", "4h", 0.1414, 0.6414, 0.5]], "relaxed_in": "r²SCAN+rVV10", "starting_structure": "a calculated one, made by putting other elements into a structure from the Materials Project or the Crystallography Open Database and relaxing it with the learned potential PET-OMat"}, "values": {"sites": {"Au": {"isomer_shift_mm_per_s": null, "quadrupole_splitting_mm_per_s": 2.23, "Vzz_1e21_V_per_m2": 20.2, "asymmetry": 0.49, "Vzz_axis": "at right angles to c"}}}, "ground_state": {"method": "r²SCAN+rVV10", "program": "dft", "energy_above_hull_meV_per_atom": 0, "magnetic_order": "none"}, "notes_on_the_results": {"notes": ["The parameters are for atoms at rest. Velocities are for the γ ray of 77.3 keV. The splitting has the sign of eQVzz, for the ground level's tabulated quadrupole moment Q of +547 mb (Stone, IAEA, INDC(NDS)-0833, 2021).", "At Au the isomer shift comes out as +2.20 mm/s.", "By Löwdin's projections in the DFT code, Au's d orbitals hold 9.44 electrons, and dxy + dx²−y² − (dxz + dyz)/2 − dz² is −0.39, with z along the axis of Vzz. These counts move charge from anions to cations, so they compare only between sites with like neighbours, and to about 0.03 electron. A positive imbalance makes Vzz more positive, but uneven p orbitals, which aren't counted, often outweigh it.", "The isomer shift is against a source in Pt, from the density at the nucleus by a straight line that is fitted to the measured shifts of 12 sites. It misses those by nearly a fifth of their range, so the shift isn't given as a value.", "The remaining notes are on the crystal's structure and ground state.", "Learned potentials relaxed some other structures of this formula and put them higher, and DFT didn't calculate them, so one may still be lower.", "At its size, the gap in r²SCAN+rVV10 is typically 20 to 40% too narrow, by our tests, and can be under half the real one."]}, "run_times": {"this_property": ["r²SCAN+rVV10 single point with electric field gradients (8 atoms, 160 k-points): 21 s on 4 vCPUs (Intel Xeon).", "r²SCAN+rVV10 single point (8 atoms, 160 k-points): 26 s on 4 vCPUs (Intel Xeon).", "Together these used 3.1 vCPU-minutes."]}}